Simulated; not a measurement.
{"formula": "SO2", "space_group": "Aea2", "property": "Bader charges", "method": {"name": "r²SCAN+rVV10, with Bader's analysis of the density", "program": "our DFT code", "known_error": "In our tests on over 100 crystals, our DFT code's and VASP's mean charges of an element differed by 0.01 e in the median, and by about 0.3 e at most, in perchlorates, where our DFT code's match a calculation with all the electrons."}, "notes": ["A Bader charge is not an oxidation state: in a salt it's usually smaller, and in an alloy it also counts how the atoms share the space.", "Our own script averages the atoms' charges, and gives any maximum of the density on a bond between two like atoms of a non-metal or metalloid to those atoms.", "The remaining notes are on the crystal's structure and ground state.", "In a crystal of molecules, the gap in r²SCAN+rVV10 was typically 35 to 45% narrower than by G₀W₀ in our tests."], "values": {"mean_charges_e": {"S": 2.51, "O": -1.25}, "mean_basin_volumes_Å3": {"S": 13.9, "O": 18.1}}, "structure": {"cell": {"a": 5.861, "b": 5.793, "c": 5.995}, "sites": [["S", "4a", 0, 0, 0], ["O", "8b", 0.1438, 0.1538, 0.127]], "relaxed_in": "r²SCAN+rVV10", "starting_structure": "a measured one from the Crystallography Open Database"}, "ground_state": {"method": "r²SCAN+rVV10", "program": "our DFT code", "energy_above_hull_meV_per_atom": 0, "magnetic_order": "none"}, "notes_on_the_results": {"notes": ["The remaining notes are on the crystal's structure and ground state.", "Its volume ends 8% smaller than in the measured structure from which it began. The calculation leaves out thermal and zero-point expansion."]}, "run_times": {"this_property": ["Our DFT code, r²SCAN+rVV10 single point with Bader charges (6 atoms, 392 k-points): 13 s on 4 vCPUs (AMD EPYC)."]}}